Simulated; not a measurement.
{"formula": "Rb5AgAs2", "space_group": "P6_3/mmc", "property": "effective masses", "method": {"name": "r²SCAN+rVV10 without spin–orbit coupling or phonons, as the bare bands' conductivity masses, averaged over each edge's carriers at 300 K", "program": "The DFT code and BoltzTraP2 26.3.1"}, "notes": ["A carrier's mass is the harmonic mean over directions.", "The distance to the next band is the least at one k-point, among the states within 0.1 eV of the edge."], "caution": "Some of these results are doubtful; see the notes after them.", "values": {"electron_mass_mₑ": 0.24, "electron_masses_by_direction_mₑ": {"in the ab plane": 0.28, "along c": 0.19}, "electron_density_of_states_mass_mₑ": 0.24, "effective_density_of_conduction_states_at_300_K_per_cm3": 2.9e+18, "conduction_bottom_at": "Γ", "distance_to_the_next_conduction_band_eV": 0.76, "hole_mass_mₑ": 2.2, "hole_masses_by_direction_mₑ": {"in the ab plane": 2.1, "along c": 2.4}, "hole_density_of_states_mass_mₑ": 4.2, "effective_density_of_valence_states_at_300_K_per_cm3": 2.2e+20, "valence_top_at": "M", "distance_to_the_next_valence_band_eV": 0.0}, "structure": {"cell": {"a": 5.965, "c": 19.767}, "sites": [["Rb", "2c", "1/3", "2/3", 0.25], ["Rb", "4e", 0, 0, 0.1462], ["Rb", "4f", "1/3", "2/3", 0.0501], ["Ag", "2d", "1/3", "2/3", 0.75], ["As", "4f", "1/3", "2/3", 0.6232]], "relaxed_in": "r²SCAN+rVV10", "starting_structure": "a calculated one, made by putting other elements into a structure from the Materials Project or the Crystallography Open Database and relaxing it with the learned potential PET-OMat"}, "ground_state": {"method": "r²SCAN+rVV10", "program": "dft", "energy_above_hull_meV_per_atom": 6, "magnetic_order": "none"}, "notes_on_the_results": {"notes": ["The gap of these bands, 0.40 eV, is well under HSE06's with spin–orbit coupling, 0.72, so a light band's mass is probably too light.", "The remaining notes are on the crystal's structure and ground state.", "The crystal lies 6 meV per atom above another structure of this formula, one from Alexandria in space group R-3m.", "In r²SCAN+rVV10, a gap as narrow as this crystal's is often half the real one, or less."], "on_the_method": {"known_error": "These bands' gap is far from HSE06's, which our tests don't cover, and a light band's mass can then be off by a factor of two or more."}}, "run_times": {"this_property": ["r²SCAN+rVV10 single point with band energies, 6 runs (16 atoms, 54 k-points): from 9 s (bands at 10 k-points) to 72 s (bands at 320 k-points) on 16 vCPUs (Intel Xeon), summing to 3.4 min.", "BoltzTraP2, band interpolation and Boltzmann transport (16 atoms, 6 bands, 136 irreducible k-points): 9 s on 4 vCPUs (AMD EPYC).", "Together these used 54 vCPU-minutes."]}}